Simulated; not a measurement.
{"formula": "CuS", "space_group": "F-43m", "property": "relaxed structure and formation energy", "method": {"name": "r²SCAN", "program": "dft", "known_error": "On compounds other than oxides and halides in our tests, it missed measured formation enthalpies by 0.06 eV per atom and volumes by 1.6% on average. Its competing phases and elements may have used any of our builds. Put on one zero, their energies agreed within 0.13 meV per atom in nine of ten, but about one magnetic run in fifty ended in another state."}, "notes": ["A learned potential took the relaxation's first steps, and DFT finished it. No distortion of lower symmetry was looked for, except any that an order of spins or orbitals brings, so the crystal may be unstable against one.", "The hull is built from a list of measured and predicted phases of these elements, in the same method. Most of those were relaxed by a learned potential and then loosely by DFT, which in a few left the potential's cell as it was.", "In our tests the cohesive energies of 22 transition metals missed by 0.4 eV per atom on average, and a compound carries its elements' errors in proportion.", "The states at the Fermi level are averaged over about 0.1 eV.", "The formation energy is relative to fcc Cu and orthorhombic S₈.", "The relaxed crystal is itself among the listed phases, one from the Materials Project."], "values": {"formation_energy_eV_per_atom": -0.278, "energy_above_hull_meV_per_atom": 15, "cohesive_energy_eV_per_atom": 3.7, "band_gap_eV": 0.0, "states_at_fermi_level_per_eV_per_atom": 0.82, "unenhanced_sommerfeld_coefficient_mJ_per_K2_per_mol_of_atoms": 1.94, "density_g_per_cm3": 4.61, "volume_Å3_per_atom": 17.23, "magnetic_order": "none", "dimensions_of_bonding": 3, "is_polar": false, "nearest_neighbours_Å": {"Cu–S": 2.24}, "neighbours": {"Cu": "4 S at 2.24 Å [CuS₄ tetrahedron]", "S": "4 Cu at 2.24 Å"}, "shortest_distances_of_other_pairs_Å": {"Cu–Cu": 3.65}, "lowest_mixture_of_other_formulas": [{"formula": "Cu9S8", "space_group": "R3m", "share_of_atoms": 0.85, "formation_energy_eV_per_atom": -0.272, "structure_is_by_analogy": true}, {"formula": "CuS2", "space_group": "Pnnm", "share_of_atoms": 0.15, "formation_energy_eV_per_atom": -0.187, "structure_is_from": "the Materials Project"}], "energy_above_that_mixture_meV_per_atom": -19}, "measured": ["Measured on CuS (P63/mmc): cohesive energy 670.2 kJ/mol (298.15 K, atomisation enthalpy at 298 K).", "Measured on CuS (P63/mmc): cohesive energy 3.473 eV per atom (298.15 K, atomisation enthalpy at 298 K).", "Measured on CuS (hexagonal, P63/mmc): density 4.6 g/cm³ (298 K).", "Measured on CuS (covellite, P63/mmc): density 4.8 g/cm³.", "Measured on CuS (covellite, P63/mmc): density 4.6 g/cm³.", "Measured on CuS (covellite, P63/mmc): formation enthalpy -53.1 kJ/mol, or -0.275 eV/atom (298.15 K).", "Measured on CuS (hexagonal, P63/mmc): formation enthalpy -53 kJ/mol, or -0.275 eV/atom.", "Measured on CuS (P63/mmc): volume 17.01 Å³/atom (diffraction)."], "structure": {"cell": {"a": 5.165}, "sites": [["Cu", "4a", 0, 0, 0], ["S", "4c", 0.25, 0.25, 0.25]], "relaxed_in": "r²SCAN", "before_relaxation": {"source": "a calculated one from the Materials Project", "space_group": "F-43m", "cell": {"a": 5.16}, "sites": [["Cu", "4a", 0, 0, 0], ["S", "4c", 0.25, 0.25, 0.25]]}}, "notes_on_the_results": {"notes": ["Through its 4 S, Cu shares corners with 12 Cu (Cu–S–Cu 109°).", "The crystal lies 15 meV per atom above another structure of this formula, one from our own calculations in space group R-3m. That structure has a formation energy of −0.293 eV per atom and 17.0 Å³ per atom, and is listed with 12 atoms in its primitive cell. On its own mesh of k-points, that structure's gap is zero in r²SCAN.", "Another structure of this formula, a measured one (COD 9009723) in space group P6_3/mmc, lies 7 meV per atom below the crystal.", "No lower state came from starting with parallel or opposed spins."]}, "run_times": {"relaxation_and_ground_state": ["The learned potential PET-MAD, first guess at the structure, which DFT may not use (2 atoms): 13 s on 4 vCPUs (Intel Xeon).", "r²SCAN single point, 7 runs: from 5 s (2 atoms, 7×7×7 k-mesh, spin-polarised) to 16 s (4 atoms, 864 k-points, spin-polarised, light settings) on 4 vCPUs (AMD EPYC), summing to 54 s.", "r²SCAN relaxation, 2 runs (2 atoms, 2 steps): 9 s (14×14×14 k-mesh) and 9 s (18×18×18 k-mesh) on 4 vCPUs (AMD EPYC).", "r²SCAN single point with band energies (2 atoms, 11×11×11 k-mesh, bands at 199 k-points): 10 s on 4 vCPUs (AMD EPYC).", "Together these used 6.3 vCPU-minutes."]}}